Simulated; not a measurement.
{"formula": "NbNiRh2", "space_group": "P4/mmm", "property": "electric field gradients and quadrupole couplings", "method": {"name": "r²SCAN", "program": "our DFT code", "known_error": "In our tests on 74 crystals, none a known magnet or with a U, 83 quadrupole couplings lay typically 10% from the measured ones, but small ones can be far off, and in four salts with nearly degenerate d orbitals Fe's Mössbauer splittings were mostly 1.6 to 3 times too large."}, "notes": ["The gradients are for atoms at rest. Vzz is the tensor's principal value of largest size. A coupling is the size of eQVzz/h, for the isotope's tabulated quadrupole moment Q (Stone, IAEA, INDC(NDS)-0833, 2021).", "The gradient at Ni is less sure than the known error says. In our repeats of gradients over 0.3 × 10²¹ V/m² that passed our other checks, our DFT code's and VASP's sizes differed by over a quarter at 17 of 48 sites of Ni and 12 of 44 of Ir, against 4% of all others.", "The gradients are those of the magnetic state, whose order, uneven filling of the orbitals or slight distortion can give a site a gradient or an asymmetry that the structure's symmetry forbids. Where it makes a site's atoms differ, the largest is given. An NQR line leaves out the hyperfine field of that order, which would split it.", "The remaining notes are on the crystal's structure and ground state.", "r²SCAN can give a metal moments that are too large, or that the real one lacks, and can choose the wrong order."], "caution": "Some of these results are doubtful; see the notes after them.", "values": {"sites": {"Nb": {"Vzz_1e21_V_per_m2": -0.74, "asymmetry": 0.0, "Vzz_axis": "along c", "isotope": "93Nb", "quadrupole_coupling_size_MHz": 5.71, "highest_NQR_line_MHz": 0.952}, "Ni": {"Vzz_1e21_V_per_m2": -1.3, "asymmetry": 0.0, "isotope": "61Ni", "quadrupole_coupling_size_MHz": 5.11, "highest_NQR_line_MHz": 2.56}, "Rh": {"Vzz_1e21_V_per_m2": -5.21, "asymmetry": 0.92}}}, "structure": {"cell": {"a": 3.862, "c": 3.688}, "sites": [["Nb", "1a", 0, 0, 0], ["Ni", "1c", 0.5, 0.5, 0], ["Rh", "2e", 0, 0.5, 0.5]], "relaxed_in": "r²SCAN", "starting_structure": "a calculated one from the Alexandria database"}, "ground_state": {"method": "r²SCAN", "program": "our DFT code", "energy_above_hull_meV_per_atom": 2, "magnetic_order": "ferromagnetic"}, "notes_on_the_results": {"notes": ["By Löwdin's projections, Nb's d orbitals hold 4.18 electrons, and dxy + dx²−y² − (dxz + dyz)/2 − dz² is −0.03, with z along the axis of Vzz. These counts move charge from anions to cations, so they compare only between sites with like neighbours, and to about 0.03 electron. A positive imbalance makes Vzz more positive, but uneven p orbitals, which aren't counted, often outweigh it.", "At Ni and Rh, a coarser mesh of k-points may change the gradient by up to a quarter, or by 0.04 × 10²¹ V/m² where it is small.", "Where the asymmetry is near 1, Vzz's sign and axis say little."]}, "run_times": {"this_property": ["Our DFT code, r²SCAN single point with electric field gradients, 2 runs (4 atoms, spin-polarised): 34 s (6,750 k-points) and 69 s (18,000 k-points) on 16 vCPUs.", "Our DFT code, r²SCAN single point (4 atoms, 4,050 k-points, spin-polarised): 53 s on 4 vCPUs (AMD EPYC).", "Together these used 31 vCPU-minutes."]}}